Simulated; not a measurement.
{"material": "amorphous Ge₂₅As₁₀Se₆₅", "nominal_atomic_percent": {"As": 10.0, "Ge": 25.0, "Se": 65.0}, "how_its_cells_were_made": "A learned potential (a NEP) cooled 6 melts of about 100 atoms (starting temperature 1200 K) at 0.7 K/ps, under 0.3 GPa, and another, PET-MAD, annealed them. VASP, in r²SCAN+rVV10 without spin, then relaxed each glass's atoms and volume at 0 K. The melts were cooled under a load, which was chosen to bring six trial glasses near their measured densities. So fast a quench leaves more disorder than a real glass has, and the composition may really crystallise or unmix.", "cell": "Number 3 of 6. One cell's values scatter about the glass's.", "atoms_in_the_cell": {"As": 10, "Ge": 25, "Se": 65}, "structure": {"method": "A learned potential's quench, last relaxed in r²SCAN+rVV10 by our DFT code.", "cubic_cell_side_angstrom": 14.52, "positions_angstrom": {"As": [[14.24, 12.49, 12.11], [6.79, 11.54, 6.07], [11.16, 14.32, 11.59], [0.73, 7.82, 5.99], [7.99, 3.45, 13.33], [4.12, 12.7, 13.75], [5.32, 8.94, 7.92], [5.05, 1.77, 7.76], [13.11, 14.26, 1.62], [6.72, 7.44, 12.78]], "Ge": [[3.53, 10.18, 6.71], [10.16, 6.99, 5.48], [3.12, 1.33, 10.23], [8.22, 5.28, 4.15], [13.42, 4.68, 0.89], [14.44, 8.63, 11.05], [1.87, 0.56, 4.0], [8.54, 1.18, 7.29], [1.11, 9.96, 13.64], [11.99, 7.86, 8.19], [11.44, 3.89, 12.43], [13.97, 5.3, 11.93], [4.26, 8.66, 0.1], [3.9, 6.83, 5.25], [4.09, 0.47, 1.92], [9.79, 13.24, 0.59], [10.95, 13.99, 7.14], [8.65, 13.49, 4.15], [9.06, 11.05, 12.34], [8.96, 8.12, 10.23], [13.73, 14.47, 5.38], [5.1, 1.46, 13.12], [4.88, 6.36, 3.01], [1.25, 5.44, 3.43], [10.2, 5.33, 1.6]], "Se": [[4.98, 10.47, 13.21], [11.73, 3.07, 0.18], [10.32, 6.5, 9.18], [7.27, 0.45, 5.42], [6.06, 13.84, 12.75], [1.8, 0.97, 1.62], [0.9, 12.98, 4.47], [1.5, 12.91, 10.43], [0.71, 6.5, 10.35], [3.03, 5.5, 1.8], [11.87, 6.22, 12.48], [8.27, 11.47, 0.0], [1.97, 9.82, 11.39], [7.19, 2.84, 8.25], [12.86, 9.59, 9.54], [0.72, 4.96, 13.91], [2.8, 1.54, 12.58], [10.52, 12.58, 5.26], [8.21, 5.95, 6.41], [6.09, 3.25, 11.91], [6.68, 9.14, 5.96], [6.33, 4.45, 3.08], [4.21, 0.83, 4.25], [2.31, 5.03, 5.5], [4.98, 0.07, 9.5], [7.99, 5.77, 14.01], [5.79, 8.31, 1.93], [4.44, 12.25, 6.11], [9.19, 7.34, 3.26], [4.7, 12.73, 1.56], [14.31, 3.65, 2.86], [0.86, 12.21, 14.24], [13.43, 6.26, 7.2], [10.11, 3.87, 3.77], [14.39, 10.05, 6.15], [7.3, 11.59, 3.73], [6.96, 6.83, 10.48], [5.41, 2.11, 0.85], [12.28, 6.61, 1.55], [10.91, 9.03, 6.4], [9.43, 3.32, 11.38], [9.13, 13.83, 8.67], [0.78, 1.85, 5.64], [9.78, 8.76, 12.37], [4.59, 6.72, 7.52], [9.73, 0.4, 13.41], [14.43, 7.4, 3.78], [11.77, 12.25, 1.27], [11.14, 11.91, 11.62], [13.23, 3.24, 11.01], [1.43, 10.51, 7.84], [13.14, 13.38, 7.66], [4.41, 6.83, 13.1], [7.37, 11.15, 10.66], [13.55, 8.87, 13.23], [11.78, 5.24, 5.49], [3.01, 8.98, 4.7], [13.4, 0.1, 12.61], [8.75, 0.2, 2.15], [3.68, 3.32, 9.01], [12.24, 0.77, 3.43], [8.71, 10.16, 9.0], [2.09, 8.89, 0.97], [1.07, 0.47, 9.45], [10.74, 1.81, 6.7]]}}, "density": {"method": "The volume that VASP's r²SCAN+rVV10 gave after the learned potential's quench.", "known_error": "It was about 4% under the measured density in 32 chalcogenide glasses and films.", "g_per_cm3": 4.18}, "thermal_conductivity": {"method": "Calculated by the harmonic theory of Allen and Feldman, in r²SCAN+rVV10 without spin, by our plane-wave PAW DFT code. That relaxed the cell's atoms again at its volume, to 0.003 eV/Å, and found its force constants by perturbation theory, at 300 eV and Γ. They were interpolated to 4×4×4 wavevectors, with the long-ranged forces of the Born charges. A mode's diffusivity sums its couplings to the others by the heat flux, and we gave that sum's delta function a Gaussian's standard deviation of 0.4 meV, which is four spacings of the lower half of the modes. The modes have Bose–Einstein statistics, and the structure is frozen at every temperature. Anharmonicity, the long free paths of sound waves, any electrons' heat and a film's interfaces are left out.", "known_error": "It usually reads low, and it failed its check on changes. For about 35 chalcogenide glasses and films at room temperature, it gave a median of about 0.75 of the measured value, and 0.6 to 1.15 for eight in ten. Most bulk selenides read about 0.7, as did Ge₂Sb₂Te₅, the best-measured film, while one laboratory's films and two Te-rich glasses mostly read high. It followed the changes among bulk Ge–Ga–Se glasses, but among like tellurides it did worse than assuming none. Other temperatures are unchecked, and many such glasses soften or crystallise below 600 K.", "at_300_k_w_per_m_k": 0.139, "along_x_y_and_z_at_300_k_w_per_m_k": [0.178, 0.103, 0.135], "by_temperature_w_per_m_k": {"100 K": 0.123, "150 K": 0.131, "200 K": 0.135, "250 K": 0.137, "300 K": 0.139, "400 K": 0.14, "500 K": 0.14, "600 K": 0.141}}, "dielectric_response": {"method": "Perturbation theory in r²SCAN+rVV10 by our DFT code, on one shifted k-point, with the ions' part from the harmonic modes at Γ. One soft mode can dominate that part in a cell.", "known_error": "These weren't checked against measurements, and defect levels in a quenched cell's gap can inflate them. In 99 chalcogenide cells the electronic constant was a median 6% above that of a method in VASP, and the static one 9%.", "electronic_dielectric_constant": 6.59, "static_dielectric_constant": 11.0, "mean_born_charges_e": {"As": 1.54, "Ge": 2.25, "Se": -1.1}}, "run_times": ["r²SCAN+rVV10 relaxation, perturbation theory with a field and Allen–Feldman sums in our DFT code (100 atoms): 1,192 s on 16 vCPUs (AMD EPYC)."]}